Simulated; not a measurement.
{"formula": "CsUIrS3", "space_group": "Cmcm", "property": "band gap", "method": {"name": "HSE06, without phonons or spin–orbit coupling", "program": "dft", "known_error": "In our tests HSE06 left no gap in two magnets that are measured to have one of about 1 eV or more."}, "notes": ["The calculation keeps the crystal's symmetry, so it could miss a gap that needs orbitals or charges to order, or atoms to pair.", "Spin–orbit coupling, which is left out, can open a gap in a partly filled 4d or 5d shell.", "The remaining notes are on the crystal's structure and ground state.", "A partly filled 5f shell has several states in r²SCAN, and a calculation can end in one that is up to 0.1 eV per atom above the lowest, with another gap and another ranking of the magnetic orders.", "The ground state's moments on uranium are the spins alone, without the orbital moments that spin–orbit coupling brings. The real moments on uranium, and their order, may be quite different, or they may vanish.", "r²SCAN puts the filled 5f levels of uranium too high and the empty ones too low, which can close a gap.", "r²SCAN+rVV10 can give a metal moments that are too large, or that the real one lacks, and can choose the wrong order."], "caution": "The crystal's structure or ground state is in some doubt; see the notes after the results.", "values": {"band_gap_eV": 0.0}, "structure": {"cell": {"a": 3.682, "b": 15.824, "c": 10.121}, "sites": [["Cs", "4c", 0, 0.2593, 0.25], ["U", "4a", 0, 0, 0], ["Ir", "4c", 0, 0.5303, 0.25], ["S", "4c", 0, 0.9428, 0.25], ["S", "8f", 0, 0.38, 0.558]], "relaxed_in": "r²SCAN+rVV10", "starting_structure": "a calculated one from the Alexandria database"}, "ground_state": {"method": "r²SCAN+rVV10", "program": "dft", "energy_above_hull_meV_per_atom": 96, "band_gap_eV": 0.0, "band_gap_with_spin_orbit_eV": 0.0, "magnetic_order": "antiferromagnetic", "kind_of_order_is_decided_in_this_method": false}, "notes_on_the_results": {"notes": ["The remaining notes are on the crystal's structure and ground state.", "The magnetic order is undecided, since the lowest states are too close to rank with confidence."]}, "run_times": {"this_property": ["HSE06 single point with band energies, 2 runs (24 atoms, 24 k-points, bands at 7 k-points, spin-polarised): 25 to 34 min each on 32 vCPUs (Intel Xeon).", "PBEsol+U single point, 5 runs (24 atoms, 6 k-points, spin-polarised): 44 s to 2.8 min each on 4 vCPUs (Intel Xeon), summing to 8.3 min.", "PBEsol+U search for the lowest filling of the orbitals (24 atoms, 6 k-points, spin-polarised, light settings): 3.0 min on 4 vCPUs (Intel Xeon).", "HSE06 single point with band energies, with its SCF unconverged, 4 runs (24 atoms, 24 k-points, bands at 7 k-points, spin-polarised): 4.4 to 15 min each on 32 vCPUs (Intel Xeon), summing to 35 min.", "Together these used 51 vCPU-hours."]}}